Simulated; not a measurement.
{"formula": "HfZr4Rh", "space_group": "C2/m", "property": "relaxed structure and formation energy", "method": {"name": "r²SCAN", "program": "dft", "known_error": "On alloys and other crystals with few anions or none in our tests, it missed measured formation enthalpies by 0.05 eV per atom and volumes by 1.5% on average. Its competing phases and elements may have used any of our builds. Put on one zero, their energies agreed within 0.13 meV per atom in nine of ten, but about one magnetic run in fifty ended in another state."}, "notes": ["A learned potential took the relaxation's first steps, and DFT finished it. No distortion of lower symmetry was looked for, except any that an order of spins or orbitals brings, so the crystal may be unstable against one.", "The values with spin–orbit coupling rest on a further run, with no atom moved. All the others leave it out.", "The hull is built from a list of measured and predicted phases of these elements, in the same method. Most of those were relaxed by a learned potential and then loosely by DFT, which in a few left the potential's cell as it was.", "In our tests the cohesive energies of 22 transition metals missed by 0.4 eV per atom on average, and a compound carries its elements' errors in proportion.", "The states at the Fermi level are averaged over about 0.1 eV.", "A label such as Zr1 counts that element's sites, in the structure's order.", "The formation energy is relative to hcp Hf, ω-Zr (lower in r²SCAN than its usual form) and fcc Rh.", "Our list of phases has no other structure of this formula, so none was compared."], "structure": {"cell": {"a": 10.332, "b": 4.912, "c": 5.962, "beta": 123.72}, "sites": [["Hf", "2a", 0, 0, 0], ["Zr", "4i", 0.2984, 0, 0.6613], ["Zr", "4i", 0.3489, 0, 0.1874], ["Rh", "2c", 0, 0, 0.5]], "relaxed_in": "r²SCAN", "before_relaxation": {"source": "a calculated one from the Alexandria database", "space_group": "C2/m", "cell": {"a": 10.344, "b": 4.935, "c": 5.958, "beta": 123.79}, "sites": [["Hf", "2a", 0, 0, 0], ["Zr", "4i", 0.3028, 0, 0.6623], ["Zr", "4i", 0.3482, 0, 0.1885], ["Rh", "2c", 0, 0, 0.5]]}}, "values": {"formation_energy_eV_per_atom": -0.249, "energy_above_hull_meV_per_atom": 68, "cohesive_energy_eV_per_atom": 6.01, "band_gap_eV": 0.0, "states_at_fermi_level_per_eV_per_atom": 0.85, "unenhanced_sommerfeld_coefficient_mJ_per_K2_per_mol_of_atoms": 1.99, "density_g_per_cm3": 8.53, "volume_Å3_per_atom": 20.98, "magnetic_order": "none", "formation_energy_with_spin_orbit_eV_per_atom": -0.251, "band_gap_with_spin_orbit_eV": 0.0, "states_at_fermi_level_with_spin_orbit_per_eV_per_atom": 0.85, "dimensions_of_bonding": 3, "is_polar": false, "nearest_neighbours_Å": {"Zr–Rh": 2.67, "Zr–Zr": 2.88, "Hf–Rh": 2.98}, "neighbours": {"Hf": "2 Rh at 2.98 Å and 12 Zr (6 at 3.13, 2 at 3.40 and 4 at 3.41 Å)", "Zr1": "1 Rh at 2.67 Å, 7 Zr at 2.88 to 3.27 Å and 3 Hf (2 at 3.13 and 1 at 3.40 Å)", "Zr2": "8 Zr at 2.88 to 3.27 Å, 2 Rh at 2.95 Å and 3 Hf (1 at 3.13 and 2 at 3.41 Å)", "Rh": "6 Zr (2 at 2.67 and 4 at 2.95 Å) and 2 Hf at 2.98 Å"}, "lowest_mixture_of_other_formulas": [{"formula": "Zr", "share_of_atoms": 0.417}, {"formula": "HfZrRh2", "space_group": "Cmcm", "share_of_atoms": 0.333, "formation_energy_eV_per_atom": -0.929, "structure_is_from": "OQMD"}, {"formula": "HfZr2", "space_group": "P6/mmm", "share_of_atoms": 0.25, "formation_energy_eV_per_atom": -0.03, "structure_is_from": "OQMD"}], "energy_above_that_mixture_meV_per_atom": 68}, "notes_on_the_results": {"notes": ["No lower state came from starting with parallel or opposed spins."]}, "run_times": {"relaxation_and_ground_state": ["The learned potential PET-MAD, first guess at the structure, which DFT may not use (6 atoms): 9 s on 4 vCPUs (Intel Xeon).", "r²SCAN single point, 19 runs (6 atoms): from 9 s (240 k-points, light settings) to 24 s (240 k-points, spin-polarised, light settings) on 4 vCPUs (AMD EPYC), summing to 5.5 min.", "r²SCAN single point, 2 runs (12 atoms, 128 k-points, spin-polarised, light settings): 10 to 13 s each on 16 vCPUs (AMD EPYC).", "r²SCAN relaxation (6 atoms, 336 k-points, 6 steps): 13 s on 16 vCPUs (AMD EPYC).", "r²SCAN single point with band energies (6 atoms, 384 k-points, bands at 482 k-points): 12 s on 16 vCPUs (AMD EPYC).", "r²SCAN single point with density of states (6 atoms, 144 k-points, 1,152-point k-mesh for the density of states): 9 s on 16 vCPUs (AMD EPYC).", "r²SCAN+SOC single point with density of states (6 atoms, 144 k-points, 1,152-point k-mesh for the density of states): 27 s on 16 vCPUs (AMD EPYC).", "Together these used 45 vCPU-minutes."]}}